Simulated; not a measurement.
{"formula": "CuN3", "space_group": "I4_1/amd", "property": "Seebeck coefficient against doping and temperature", "of": {"carriers": "holes"}, "method": {"name": "Boltzmann equation at a constant relaxation time, on HSE06's bands with spin–orbit coupling, as our own script fitted them to its levels and r²SCAN's", "program": "The DFT code and BoltzTraP2 26.3.1"}, "notes": ["BoltzTraP2 interpolated the bands from 120 k-points that symmetry leaves distinct, and misses further points near the edges by about 1 meV.", "Each mass is that of one parabolic band with as many holes and the same conductivity or Seebeck coefficient.", "The values without an axis are for grains of all orientations side by side.", "While one sign of carrier conducts, the coefficient depends on how the relaxation time changes with energy, and not on its length. The second set of values has scattering in proportion to the density of states, which in doped crystals missed measurements by more, nearly always falling short, and sometimes had the wrong sign.", "Doping only moves the Fermi level in the static crystal's bands, which is crude at 10²¹ per cm³. Phonon drag and polarons are left out, and whether the crystal can be so doped or so heated isn't calculated.", "The remaining notes are on the crystal's structure and ground state.", "r²SCAN makes azides too stable beside N₂. So an azide can seem stable though the real one would release energy by giving off N₂."], "caution": "Some of these results are doubtful; see the notes after them.", "values": {"net_doping_per_cm3": [1e+18, 1e+19, 1e+20, 1e+21], "seebeck_coefficient_microvolt_per_K": {"300 K": [524, 328, 150, 47], "600 K": [624, 426, 236, 96], "900 K": [692, 494, 301, 143]}, "seebeck_coefficient_with_scattering_by_density_of_states_microvolt_per_K": {"300 K": [466, 271, 102, 9], "600 K": [558, 361, 172, 30], "900 K": [614, 416, 222, 58]}, "seebeck_coefficient_by_axis_microvolt_per_K": {"a": {"300 K": [524, 328, 149, 43], "600 K": [621, 423, 232, 86], "900 K": [682, 484, 290, 125]}, "c": {"300 K": [524, 328, 150, 49], "600 K": [627, 429, 240, 104], "900 K": [701, 503, 310, 156]}}, "conductivity_over_relaxation_time_1e18_per_ohm_m_s": {"300 K": [0.036, 0.36, 3.4, 25], "600 K": [0.031, 0.31, 3.0, 24], "900 K": [0.027, 0.27, 2.7, 23]}, "conductivity_over_relaxation_time_by_axis_1e18_per_ohm_m_s": {"a": {"300 K": [0.025, 0.25, 2.4, 17], "600 K": [0.022, 0.22, 2.1, 16], "900 K": [0.019, 0.19, 1.8, 14]}, "c": {"300 K": [0.056, 0.56, 5.3, 42], "600 K": [0.05, 0.5, 4.9, 40], "900 K": [0.045, 0.45, 4.4, 39]}}, "fermi_level_below_the_valence_band_top_eV": {"300 K": [-0.09, -0.03, 0.05, 0.23], "600 K": [-0.25, -0.13, 0.01, 0.21], "900 K": [-0.43, -0.25, -0.06, 0.18]}, "conductivity_mass_in_electron_masses": {"300 K": [0.79, 0.79, 0.83, 1.1], "600 K": [0.9, 0.9, 0.93, 1.2], "900 K": [1.0, 1.0, 1.1, 1.3]}, "seebeck_mass_in_electron_masses": {"300 K": [1.3, 1.3, 1.3, 1.6], "600 K": [1.4, 1.4, 1.4, 1.7], "900 K": [1.6, 1.6, 1.6, 1.9]}, "highest_power_factor_over_relaxation_time_1e10_W_per_m_K2_s": {"300 K": 7.7, "600 K": 22, "900 K": 46}, "doping_at_that_power_factor_per_cm3": {"300 K": 1e+20, "600 K": 1e+21, "900 K": 1e+21}, "seebeck_coefficient_at_that_power_factor_microvolt_per_K": {"300 K": 130, "600 K": 96, "900 K": 143}, "with_a_coefficient_of_at_least_100_microvolt_per_K": {"highest_power_factor_over_relaxation_time_1e10_W_per_m_K2_s": {"600 K": 22}, "doping_at_that_power_factor_per_cm3": {"600 K": 9e+20}, "seebeck_coefficient_at_that_power_factor_microvolt_per_K": {"600 K": 101}}, "gap_of_these_bands_eV": 2.03}, "structure": {"origin_choice": 2, "cell": {"a": 7.915, "c": 5.811}, "sites": [["Cu", "8c", 0, 0, 0], ["N", "8d", 0, 0, 0.5], ["N", "16h", 0, 0.0653, 0.6824]], "relaxed_in": "r²SCAN+rVV10", "starting_structure": "a calculated one from the Materials Project"}, "ground_state": {"method": "r²SCAN+rVV10", "program": "dft", "energy_above_hull_meV_per_atom": 598, "magnetic_order": "none"}, "notes_on_the_results": {"notes": ["The bands are r²SCAN's, corrected by a fit to HSE06's own levels at 36 k-points. Near the edges the fit misses a point that is left out of it by about 5 meV, on average.", "The bands have a gap of 2.03 eV, against a gap of 1.09 eV in r²SCAN with spin–orbit coupling.", "Within 0.3 eV of their top, the valence bands have maxima at Γ (one valley, shared by 2 bands).", "The highest power factor is sought among the dopings of 10¹⁷ to 10²¹ per cm³ that give the coefficient the carriers' own sign, and leave the Fermi level within 0.5 eV of the gap. At 600 and 900 K it is still rising at one of those limits. At 600 K its coefficient is under 100 μV/K in size, so the carriers' own conduction of heat would leave a poor thermoelectric.", "The remaining notes are on the crystal's structure and ground state.", "The crystal's relaxation began in space group I4_1/a with 16 atoms in the primitive cell, and ended within 0.03 Å of the higher symmetry of space group I4_1/amd.", "The crystal's strongest bonds, judged by their lengths, formed chains before its relaxation, and now form a three-dimensional network.", "At its size, the gap in r²SCAN+rVV10 is typically 20 to 40% too narrow, by our tests, and can be under half the real one."], "on_the_method": {"known_error": "In our only tests with gaps over 1 eV in r²SCAN, on three oxides and TiCoSb, whose gaps reach 2.2 eV, it fell short of all 14 measured coefficients, typically by a third."}}, "run_times": {"this_property": ["r²SCAN single point, 2 runs (16 atoms): 5 s (45 k-points) and 14 s (256 k-points) on 4 vCPUs (Intel Xeon).", "r²SCAN single point with band energies, 2 runs (16 atoms, 45 k-points): 4 s (bands at 3 k-points) and 13 s (bands at 60 k-points) on 4 vCPUs (AMD EPYC 9R45).", "r²SCAN+SOC single point with band energies, 6 runs (16 atoms, 45 k-points): from 5 s (bands at 6 k-points) to 17 s (bands at 61 k-points) on 16 vCPUs (AMD EPYC), summing to 71 s.", "Gaussian-process model of a hybrid's correction to the bands, 3 runs: 1 s each on 4 vCPUs (Intel Xeon), summing to 3 s.", "HSE06+SOC single point with band energies, 2 runs (16 atoms, 3×3×3 k-mesh, light settings): 89 s (bands at 12 k-points) and 1.9 min (bands at 18 k-points) on 16 vCPUs (AMD EPYC).", "BoltzTraP2, band interpolation and Boltzmann transport (16 atoms, 9 bands, 120 irreducible k-points): 5 s on 4 vCPUs (Intel Xeon).", "BoltzTraP2, band interpolation and search for valleys (16 atoms, 9 bands, 120 irreducible k-points): 2 s on 4 vCPUs (Intel Xeon).", "Together these used 76 vCPU-minutes."]}}